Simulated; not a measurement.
{"formula": "Cr2WO6", "space_group": "P4_2/mnm", "property": "surface energy and band edges", "of": {"face": "(1 1 0)", "termination": "O (out of 3 O), with 2 O (out of 3 O) at 0.67 Å and Cr4W2O6 at 1.94 Å beneath it as cut"}, "method": {"name": "r²SCAN+U (U = 1 eV on Cr and 3 eV on W) on a slab", "program": "dft", "known_error": "Magnets with a gap are untested, and on ten faces of other crystals ionisation energies were on average 0.8 eV too low in r²SCAN and 0.4 eV off in HSE06, and up to 1.7 and 1.1 too low. No slab in those tests had a U."}, "notes": ["The slab was started in the crystal's magnetic order, and no other was tried at the face.", "The band edges are the crystal's own, and leave out the face's states in the gap.", "The moments are sizes, for each element's outermost atoms, however deep those lie. Each is within a sphere whose radius is about 0.4 of its atom's shortest bond, so a change in that bond at the face changes the value by that alone.", "The cut isn't flat, but goes round some atoms.", "The cut breaks 13.9 Cr–O (1.96 to 1.98 Å) bonds per nm², for the two new faces together.", "With a U, the d or f electrons at a face may have several states, and no other was sought.", "The slab is bare and stoichiometric. A learned potential (PET-OMat) chose its cut and starting positions, from which r²SCAN+U relaxed it, with its middle held. A reconstruction may have been missed.", "The values leave out spin–orbit coupling.", "The remaining notes are on the crystal's structure and ground state.", "In our tests on oxides, the gap in r²SCAN with a U missed measured ones by 0.5 eV on average, and was about as often too wide as too narrow.", "r²SCAN+U can choose the wrong magnetic order, or give one to a crystal that really has none."], "values": {"surface_energy_J_per_m2": 1.29, "ionisation_energy_eV": 7.06, "electron_affinity_eV": 5.28, "gap_at_face_eV": 1.51, "filled_surface_states_above_valence_top_eV": 0.27, "tensile_surface_stress_averaged_over_directions_N_per_m": 0.6, "outer_atoms_move_out_from_slab_middle_A": {"O": 0.03}, "moment_within_spheres_of_topmost_atoms_μB": {"Cr": 2.33}, "their_moment_within_spheres_in_the_crystal_μB": {"Cr": 2.4}}, "structure": {"cell": {"a": 4.587, "c": 8.892}, "sites": [["Cr", "4e", 0, 0, 0.3351], ["W", "2a", 0, 0, 0], ["O", "4f", 0.299, 0.299, 0], ["O", "8j", 0.3048, 0.3048, 0.3396]], "relaxed_in": "r²SCAN+U (U = 1 eV on Cr and 3 eV on W)", "starting_structure": "a measured one from the Crystallography Open Database", "slab": {"atoms": 108, "thickness_A": 19.5, "surface_cell": {"a": 6.49, "b": 8.89, "gamma": 90.0}}}, "ground_state": {"method": "r²SCAN+U", "program": "dft", "energy_above_hull_meV_per_atom": 0, "magnetic_order": "antiferromagnetic"}, "notes_on_the_results": {"notes": ["A calculation of the band edges in HSE06 failed.", "Another cut of this face gives 1.38 J/m²."]}, "run_times": {"this_property": ["The learned potential PET-OMat, first guess at the structure, which DFT may not use (18 atoms): 11 s on 4 vCPUs (Intel Xeon).", "The learned potential PET-OMat, screening and relaxations of candidate slabs, 4 runs: from 50 s (at most 96 atoms, 1 face) to 3.8 min (at most 96 atoms, 11 faces) on 16 vCPUs, summing to 8.6 min.", "r²SCAN+U relaxation in a fixed cell, 8 runs (spin-polarised, cell with vacuum): from 18 s (36 atoms, 16 k-points, 4 steps) to 4.7 min (108 atoms, 12 k-points, 6 steps) on 16 vCPUs (AMD EPYC), summing to 15 min.", "r²SCAN+U single point, 11 runs (spin-polarised, cell with vacuum): from 17 s (36 atoms, 25 k-points) to 4.3 min (108 atoms, 20 k-points) on 16 vCPUs (AMD EPYC), summing to 16 min.", "r²SCAN+U single point, 5 runs (spin-polarised): from 18 s (18 atoms, 75 k-points) to 1.8 min (18 atoms, 220 k-points) on 4 vCPUs (AMD EPYC), summing to 3.4 min.", "r²SCAN+U single point with band energies, 4 runs (spin-polarised, cell with vacuum): from 59 s (54 atoms, 25 k-points, bands at 17 k-points) to 6.8 min (108 atoms, 20 k-points, bands at 16 k-points) on 16 vCPUs (AMD EPYC), summing to 18 min.", "r²SCAN+U single point with band energies (18 atoms, 75 k-points, bands at 1 k-point, spin-polarised): 22 s on 4 vCPUs (AMD EPYC).", "HSE06 single point with band energies (18 atoms, 75 k-points, bands at 6 k-points, spin-polarised): 66 s on 16 vCPUs (AMD EPYC).", "HSE06 single point, unfinished, 2 runs (72 atoms, spin-polarised, cell with vacuum): 5.0 h (4 k-points) and 5.0 h (6 k-points) on 16 vCPUs (AMD EPYC).", "HSE06 single point, 2 runs (spin-polarised, cell with vacuum): 8.9 min (36 atoms, 9 k-points) and 41 min (54 atoms, 6 k-points) on 16 vCPUs (AMD EPYC).", "Together these used 189 vCPU-hours.", "These runs were for 4 cuts of its faces together."]}}